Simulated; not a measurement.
{"formula": "FeRh8Pt2", "space_group": "C2/m", "property": "plasma frequency and Fermi velocity", "method": {"name": "r²SCAN", "program": "The DFT code and BoltzTraP2 26.3.1", "known_error": "In our tests on 28 metals, its plasma frequencies missed the measured ones by 13% in the median and were mostly too high, most of all in the magnets Fe and FeSn, at 1.7 and 2.6 times the measured."}, "notes": ["These are the figures of the magnetic order that is given, and can change much with that order.", "The remaining notes are on the crystal's structure and ground state.", "r²SCAN puts the magnetic metals Cr, Fe and Co too low in energy beside many of their compounds, so one that has been made can seem unstable, most of all where that element is among its competing phases.", "r²SCAN can give a metal moments that are too large, or that the real one lacks, and can choose the wrong order."], "caution": "Some of these results are doubtful; see the notes after them.", "values": {"plasma_frequency_eV": null, "rms_fermi_velocity_1e5_m_per_s": null, "resistivity_times_mean_free_path_1e-16_ohm_m2": null}, "structure": {"cell": {"a": 13.757, "b": 3.824, "c": 6.033, "beta": 105.25}, "sites": [["Fe", "2a", 0, 0, 0], ["Rh", "4i", 0.0881, 0, 0.4488], ["Rh", "4i", 0.1789, 0, 0.9107], ["Rh", "4i", 0.3666, 0, 0.8235], ["Rh", "4i", 0.4569, 0, 0.2693], ["Pt", "4i", 0.2746, 0, 0.3614]], "relaxed_in": "r²SCAN", "starting_structure": "a calculated one from the Alexandria database"}, "ground_state": {"method": "r²SCAN", "program": "dft", "energy_above_hull_meV_per_atom": 40, "magnetic_order": "antiferromagnetic"}, "notes_on_the_results": {"notes": ["The sums over the Fermi surface are at 300 K, without spin–orbit coupling. The plasma frequency is Drude's, unscreened. All electrons are taken to have one mean free path λ, which isn't calculated. Correlations that make electrons heavier are left out. The figures below failed a check, so they are only a guide, and aren't given as values.", "The plasma frequency is 3.53 eV at 22° from [101], 3.50 along b and 2.95 at 21° from [10−1], with a root mean square of 3.34. The root-mean-square velocity is 2.23 × 10⁵ m/s. On their own k-mesh, these sums have 1.19 states per eV and atom at the Fermi level.", "The resistivity times λ is 9.69 × 10⁻¹⁶ Ω m² along b, 9.86 at 22° from [101] and 13.7 at 21° from [10−1], with a harmonic mean of 10.8.", "These figures aren't quite converged: between the two densest k-meshes that were used, the lowest, the middle and the highest plasma frequency differ by 0.10, 0.12 and 0.11 eV, and their root mean square by 3%.", "These figures fail our check of the slopes at some points, where the interpolated ones are about 6% too shallow."]}, "run_times": {"this_property": ["r²SCAN single point with band energies, 83 runs (22 atoms, 300 k-points, spin-polarised): from 49 s (bands at 69 k-points) to 3.9 min (bands at 247 k-points) on 16 vCPUs, summing to 2.4 h.", "BoltzTraP2, band interpolation and Boltzmann transport, 4 runs (22 atoms, 42 bands): from 7 s (69 irreducible k-points) to 22 s (1,416 irreducible k-points) on 4 vCPUs (Intel Xeon), summing to 46 s.", "BoltzTraP2, band interpolation and Boltzmann transport, 2 runs (22 atoms, 42 bands): 49 s (3,946 irreducible k-points) and 6.8 min (11,305 irreducible k-points) on 32 vCPUs.", "Together these used 42 vCPU-hours."]}}